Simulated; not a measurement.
{"formula": "Ba2Sr6RhPt", "space_group": "Fm-3m", "property": "orbital make-up of the electronic states", "method": {"name": "r²SCAN, with Löwdin's projections of the states", "program": "our DFT code", "known_error": "In our tests on 61 crystals, our DFT code and VASP agreed within 0.05 eV on a centre and 1 point on a share nine times in ten, but another choice of orbitals often changes a share by 10 to 60% of itself, and typically moves a centre by 0.1 eV, or by 0.3 for an early metal's d and 0.7 for a metal's p."}, "notes": ["Our DFT code projects the states on free atoms' orbitals, made orthogonal by Löwdin's method, and our own script averages over energy, so counts and shares are approximate.", "A shell's centre is the mean energy of the middle 80% of its filled states, over all its element's atoms, and its marks are the means around their 10% and 90% points. Its count includes its share of the bonds, so a formally empty shell has one too.", "Energies are from the Fermi level, and states are counted down to −12 eV, or −17 for Ba 5p. A shell may have gaps between its marks, so its centre is a mean and needn't be a level. Weight in a distant band can pull a mark far out, and the centre too.", "Densities of states are of both spins, and are converged to about 5%, except beside narrow peaks and in dips. Those at the Fermi level are averaged over about 0.1 eV, so beside a steep edge they take in its tail.", "The rest of the states lies in shells that aren't named, such as most elements' outer s, or in no orbital, as between the atoms. Most metals' empty p shells aren't projected on, so their neighbours' counts and shares take in part of that weight.", "The empty d shells of Ba and Sr are projected on for the shares, and not for the counts.", "The d shells of Ba and Sr are wide enough to take in part of the neighbours' states, so their weight at the Fermi level can be too high.", "These states are calculated without spin–orbit coupling, which would split Ba 5p and Pt 5d."], "caution": "The crystal's structure or ground state is in some doubt; see the notes after the results.", "values": {"filled_shells": {"Ba 5p": {"electrons_per_atom": 6.0, "centre_eV": -14.98, "lower_mark_eV": -15.0, "upper_mark_eV": -14.9}, "Rh 4d": {"electrons_per_atom": 9.1, "centre_eV": -1.55, "lower_mark_eV": -1.7, "upper_mark_eV": -1.3}, "Pt 5d": {"electrons_per_atom": 9.6, "centre_eV": -2.75, "lower_mark_eV": -2.8, "upper_mark_eV": -2.6}}, "states_at_the_fermi_level_per_eV_per_atom": 0.64, "mean_states_per_eV_per_atom_in_ranges_from_the_fermi_level": {"−1.5 to 0 eV": 0.86, "−0.3 to 0 eV": 0.67, "0 to 0.3 eV": 0.62, "0 to 1.5 eV": 1.18}, "shares_at_the_fermi_level_percent": {"Sr 4d": 45, "Ba 5d": 25, "Rh 4d": 3, "Pt 5d": 1, "the rest": 26}, "states_at_the_fermi_level_per_eV_per_atom_of_its_element": {"Ba 5d": 0.8, "Sr 4d": 0.49, "Rh 4d": 0.18, "Pt 5d": 0.067}}, "structure": {"cell": {"a": 12.152}, "sites": [["Ba", "8c", 0.25, 0.25, 0.25], ["Sr", "24e", 0.2483, 0, 0], ["Rh", "4a", 0, 0, 0], ["Pt", "4b", 0.5, 0.5, 0.5]], "relaxed_in": "r²SCAN", "starting_structure": "a calculated one from the Alexandria database"}, "ground_state": {"method": "r²SCAN", "program": "our DFT code", "energy_above_hull_meV_per_atom": 51, "magnetic_order": "ferromagnetic"}, "notes_on_the_results": {"notes": ["Within 1.5 eV of the Fermi level the density of states, per eV and atom and averaged over about 0.1 eV, is highest (2.50) at the lower end of that range. Within 1.5 eV of the Fermi level it is lowest (0.61) at +0.20 eV.", "The remaining notes are on the crystal's structure and ground state.", "DFT often gives a metal weak moments that the real one lacks, so this one's may not be real."]}, "run_times": {"this_property": ["Our DFT code, r²SCAN single point with density of states, 2 runs (10 atoms, 5×5×5 k-mesh, 10×10×10 k-mesh for the density of states, spin-polarised): 44 to 45 s each on 16 vCPUs (AMD EPYC).", "Of these, the runs added for the analysis of the shells (methods run: r²SCAN) used 12 vCPU-minutes.", "Of these, the runs added for the analysis of the Fermi level (methods run: r²SCAN) used 12 vCPU-minutes.", "A calculation may also rest on runs that weren't added for it."]}}